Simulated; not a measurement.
{"formula": "LiTaO3", "space_group": "R3c", "property": "a dopant's or impurity's charge states, levels and formation energy", "of": {"defect": "interstitial Ru"}, "series": ["Guests between the atoms in LiTaO3 (R3c)", "Ru between the atoms in different crystals"], "results": {"r²SCAN": {"method": {"name": "r²SCAN supercell at one k-point, searched from several starting structures in PBEsol, with more supplied afterwards, corrected for its size, and set against HSE06's band edges, with the energies of the states that are stable or nearly so from a larger supercell of 190 atoms", "program": "VASP 6.6.1 for the supercells and the alignment of the band edges, and our DFT code for the host's permittivities, gap in HSE06 and competing phases, with our own scripts for the search, the relaxations and the size correction", "known_error": "As it's run here, against 10 measured levels of interstitials (all in Si or Ge), this method was 0.08 eV off on average, or 7% of the gap (18% at worst), where guessing mid-gap is 27% off. Any that it didn't find in the gap (2) count as at its edge. That passed our mark. As it's run here, against 33 measured levels of 4d and 5d metals on a site (21 in Si or Ge), this method was 0.18 eV off on average, or 14% of the gap (35% at worst), and mostly too high, where guessing mid-gap is 26% off. Any that it didn't find in the gap (5) count as at its edge. That passed our mark. The tests of the method as it's run here weren't blind: the calculation, and our rules for which values count, were refined after results on those cases had been seen, though nothing was fitted to them. Formation energies were checked only for 8 interstitial 3d metals in Si, and were 0.43 eV (16%) from measured ones on average, and mostly too low.", "formation_energies": "They are VASP's, all lowered by 0.14 eV, which is our DFT code's difference from it on single points at a charge of +3, each with its own elements. That is because VASP's PAW files here are lighter. At a charge of +7 the shifted energy still lies about 0.15 eV above our DFT code's."}, "values": {"host_band_gap_in_HSE06_eV": 5.44, "stable_charges": [7, 5, 4, 3, 2, 0], "further_charges_may_be_stable": true, "transition_levels": [{"charges": "+7/+5", "above_valence_band_eV": 0.91, "below_conduction_band_eV": 4.53}, {"charges": "+5/+4", "above_valence_band_eV": 2.05, "below_conduction_band_eV": 3.39}, {"charges": "+4/+3", "above_valence_band_eV": 2.55, "below_conduction_band_eV": 2.89}, {"charges": "+3/+2", "above_valence_band_eV": 2.87, "below_conduction_band_eV": 2.57}, {"charges": "+2/0", "above_valence_band_eV": 4.59, "below_conduction_band_eV": 0.85}], "formation_energy_with_fermi_level_at_valence_band_top_eV": {"+7": -13.2, "+6": -12.26, "+5": -11.39, "+4": -9.34, "+3": -6.79, "+2": -3.92, "+1": 0.95, "0": 5.26}, "formation_energy_with_fermi_level_in_mid_gap_eV": 1.36, "growth_for_these_energies": {"favours_the_defect": "most", "chemical_potentials_from_elements_at_0_K_eV": {"Ru": 0.0}, "in_equilibrium_with": ["elemental Ru"]}, "unpaired_electrons": {"+7": 1, "+5": 3, "+4": 2, "+3": 1, "+2": 0, "0": 0}, "capture_of_a_carrier": {"charge_before": 2, "captures": "hole", "zero_phonon_line_eV": 2.87, "relaxation_energy_eV": 0.91, "mean_phonon_energy_meV": 60, "huang_rhys_factor": 15.1, "classical_barrier_to_nonradiative_capture_eV": 1.05, "emission_peak_if_radiative_eV": 1.96, "emission_width_at_300_K_eV": 0.61}}, "bader_charges": {"method": "Bader's partition of r²SCAN's density in our DFT code, on VASP's structures and spins, in units of e. They are usually much smaller than formal charges.", "by_the_cell's_charge": {"+7": {"guest": 2.43, "nearest_neighbours": [{"element": "O", "count": 6, "mean_charge": -1.03, "in_the_perfect_crystal": -1.32}]}, "+5": {"guest": 2.15, "nearest_neighbours": [{"element": "O", "count": 6, "mean_charge": -1.18, "in_the_perfect_crystal": -1.32}]}, "+4": {"guest": 1.88, "nearest_neighbours": [{"element": "O", "count": 6, "mean_charge": -1.22, "in_the_perfect_crystal": -1.32}]}, "+3": {"guest": 1.55, "nearest_neighbours": [{"element": "O", "count": 6, "mean_charge": -1.26, "in_the_perfect_crystal": -1.32}]}, "+2": {"guest": 1.2, "nearest_neighbours": [{"element": "O", "count": 6, "mean_charge": -1.27, "in_the_perfect_crystal": -1.32}]}, "0": {"guest": 0.49, "nearest_neighbours": [{"element": "Li", "count": 1, "mean_charge": 0.88, "in_the_perfect_crystal": 0.91}, {"element": "Ta", "count": 1, "mean_charge": 2.78, "in_the_perfect_crystal": 3.05}, {"element": "O", "count": 5, "mean_charge": -1.29, "in_the_perfect_crystal": -1.32}]}}}, "second_code": {"method": "Our DFT code repeated the stable states in r²SCAN as single points on VASP's structures and spins, with its own PAW files and its own energies of the elements. It then searched each for a lower electronic state, with the spin free and the atoms held. The structures, the band edges, any change in a larger supercell and any hydrogen-like estimate are taken from the first calculation, so those aren't checked.", "levels_above_valence_band": {"(+7/+5)": {"VASP_eV": 0.91, "dft_eV": 0.94, "difference_as_percent_of_the_gap": 0.7}, "(+5/+4)": {"VASP_eV": 2.05, "dft_eV": 2.08, "difference_as_percent_of_the_gap": 0.6}, "(+4/+3)": {"VASP_eV": 2.55, "dft_eV": 2.59, "difference_as_percent_of_the_gap": 0.8}, "(+3/+2)": {"VASP_eV": 2.87, "dft_eV": 2.93, "difference_as_percent_of_the_gap": 1.1}, "(+2/0)": {"VASP_eV": 4.59, "dft_eV": 4.59, "difference_as_percent_of_the_gap": 0.0}}, "formation_energy_from_the_elements_in_mid_gap": {"VASP_eV": 1.5, "dft_eV": 1.36, "difference_as_percent": -9.2}, "search_by_charge": {"+7": "It found no state more than 0.05 eV lower.", "+5": "It found no state more than 0.05 eV lower.", "+4": "It found no state more than 0.05 eV lower.", "+3": "It found no state more than 0.05 eV lower.", "+2": "It found no state more than 0.05 eV lower.", "0": "It found no state more than 0.05 eV lower."}}, "g0w0": {"method": "Our DFT code ran G₀W₀ from r²SCAN, without spin–orbit coupling, on the host's own cell, with a k-mesh of 3×3×3, and on the defect's closed shells, with the supercell's 80 sites and one k-point. A closed shell's quasiparticle gives the level with the atoms held, and our own code corrects that for the cell's size, taking its charge as a point. VASP's energy of the relaxation that follows is added where an electron leaves, and subtracted where one arrives. A level that takes several electrons at once is the mean of its steps. These levels weren't converged in the cell's size or checked against measurements, and a d or f level can depend strongly on the functional from which G₀W₀ starts.", "host's_gap_eV": 5.8, "levels": {"(+3/+2)": {"r²SCAN's_level_as_percent_of_HSE06's_gap": 53, "G₀W₀'s_level_above_its_valence_band_eV": 3.05, "as_percent_of_its_gap": 53, "steps": [{"from_charge": 2, "to_charge": 3, "G₀W₀'s_level_with_the_atoms_held_eV": 2.13, "r²SCAN's_relaxation_energy_eV": 0.91, "change_in_a_larger_supercell_eV": 0.01}]}}}}, "HSE06": {"method": {"name": "HSE06 supercell at one k-point, with the atoms relaxed from where r²SCAN left them after a search in PBEsol, and from the structures that were supplied afterwards, and corrected for its size, with r²SCAN's changes of energy in a larger supercell of 190 atoms", "program": "Our DFT code, after the semilocal runs in VASP 6.6.1, with our own scripts for the search, the relaxations and the size correction", "known_error": "As it's run here, against 9 measured levels of interstitials (all in Si or Ge), this method was 0.13 eV off on average, or 12% of the gap (28% at worst), where guessing mid-gap is 26% off. Any that it didn't find in the gap (2) count as at its edge. That missed our pass mark, since it lacked over a fifth of the levels. It gave no value for 1 more. As it's run here, against 33 measured levels of 4d and 5d metals on a site (21 in Si or Ge), this method was 0.12 eV off on average, or 10% of the gap (32% at worst), and mostly too high, where guessing mid-gap is 26% off. Any that it didn't find in the gap (6) count as at its edge. That passed our mark. The tests of the method as it's run here weren't blind: the calculation, and our rules for which values count, were refined after results on those cases had been seen, though nothing was fitted to them."}, "values": {"host_band_gap_eV": 5.43, "stable_charges": [7, 5, 4, 3, 2, 0], "further_charges_may_be_stable": true, "transition_levels": [{"charges": "+7/+5", "above_valence_band_eV": 0.63, "below_conduction_band_eV": 4.79}, {"charges": "+5/+4", "above_valence_band_eV": 1.84, "below_conduction_band_eV": 3.59}, {"charges": "+4/+3", "above_valence_band_eV": 2.44, "below_conduction_band_eV": 2.99}, {"charges": "+3/+2", "above_valence_band_eV": 2.91, "below_conduction_band_eV": 2.51}, {"charges": "+2/0", "above_valence_band_eV": 4.72, "below_conduction_band_eV": 0.71}], "capture_of_a_carrier": {"charge_before": 2, "captures": "hole", "zero_phonon_line_eV": 2.91, "relaxation_energy_eV": 1.02, "mean_phonon_energy_meV": 63, "huang_rhys_factor": 16.2, "classical_barrier_to_nonradiative_capture_eV": 0.88, "emission_peak_if_radiative_eV": 1.89, "emission_width_at_300_K_eV": 0.65}}}, "DD-RSH-CAM": {"method": {"name": "DD-RSH-CAM supercell at one k-point, with the atoms relaxed from where r²SCAN left them after a search in PBEsol, and from the structures that were supplied afterwards, and corrected for its size, with r²SCAN's changes of energy in a larger supercell of 190 atoms", "program": "Our DFT code, after the semilocal runs in VASP 6.6.1, with our own scripts for the search, the relaxations and the size correction", "known_error": "As it's run here, against 9 measured levels of interstitials (all in Si or Ge), this method was 0.23 eV off on average, or 20% of the gap (54% at worst), and mostly too high, where guessing mid-gap is 26% off. Any that it didn't find in the gap (2) count as at its edge. That missed our pass mark, since it lacked over a fifth of the levels. It gave no value for 1 more. As it's run here, against 31 measured levels of 4d and 5d metals on a site (21 in Si or Ge), this method was 0.17 eV off on average, or 13% of the gap (32% at worst), and mostly too high, where guessing mid-gap is 25% off. Any that it didn't find in the gap (6) count as at its edge. That passed our mark. It gave no value for 2 more. The tests of the method as it's run here weren't blind: the calculation, and our rules for which values count, were refined after results on those cases had been seen, though nothing was fitted to them."}, "values": {"host_band_gap_eV": 6.54, "stable_charges": [7, 5, 4, 3, 2, 0], "further_charges_may_be_stable": true, "transition_levels": [{"charges": "+7/+5", "above_valence_band_eV": 1.23, "below_conduction_band_eV": 5.31}, {"charges": "+5/+4", "above_valence_band_eV": 2.42, "below_conduction_band_eV": 4.12}, {"charges": "+4/+3", "above_valence_band_eV": 3.15, "below_conduction_band_eV": 3.39}, {"charges": "+3/+2", "above_valence_band_eV": 3.73, "below_conduction_band_eV": 2.82}, {"charges": "+2/0", "above_valence_band_eV": 5.65, "below_conduction_band_eV": 0.89}], "capture_of_a_carrier": {"charge_before": 4, "captures": "electron", "zero_phonon_line_eV": 3.39, "relaxation_energy_eV": 0.97, "mean_phonon_energy_meV": 79, "huang_rhys_factor": 12.2, "classical_barrier_to_nonradiative_capture_eV": 1.52, "emission_peak_if_radiative_eV": 2.43, "emission_width_at_300_K_eV": 0.68}}}}, "agreement": "The functionals r²SCAN, HSE06 and DD-RSH-CAM agree that this defect can turn positive (a donor level), and that it is stable at a charge of +7, +5, +4, +3, +2 and 0. A level counts here however deep it is, and needn't dope the crystal. Further charges may be stable in each. Of the levels that can be compared, (+7/+5) differs most: r²SCAN, HSE06 and DD-RSH-CAM put it 17%, 12% and 19% of the way up their gaps, and differ by 7% of the gap. These results aren't independent: they share the structures that were supplied, the hybrids otherwise start from r²SCAN's structures and spins, or from each other's, and try no other charge, and r²SCAN takes HSE06's band edges. At a charge of +7 their spins differ, with a net moment of 1 μB in r²SCAN, 1 μB in HSE06 and 3 μB in DD-RSH-CAM.", "formation_energy_from_the_elements_in_mid_gap": {"about": "The guest comes from its element at 0 K, and any atom that it replaces returns to its own, so no compound limits their chemical potentials. The Fermi level is in the middle of HSE06's gap, and each method has its own lowest charge there. The elements have r²SCAN's structures and magnetic orders in each method, but for weak moments and moves worth under 0.05 eV, and any change that r²SCAN found in a larger supercell is added in each, unless the notes on HSE06 say otherwise. Unless it's noted otherwise, the r²SCAN and rev-vdW-DF2 values are VASP's, shifted by our DFT code's difference from it on single points in r²SCAN. The HSE06 value comes from the same code and supercells as its levels, with no dispersion forces. The rev-vdW-DF2 value comes from single points in VASP on r²SCAN's structures and spins, at each charge within 0.5 eV of the lowest in r²SCAN. HSE06's and rev-vdW-DF2's formation energies haven't been checked against measurements. The charge in mid-gap is +3 in r²SCAN, +3 in HSE06, +2 in rev-vdW-DF2. HSE06's value rests on elemental Ru, and a hybrid is poorly suited to a metal with partly filled d bands.", "r²SCAN": {"program": "VASP, shifted towards our DFT code", "charge": 3, "energy_eV": 1.36}, "HSE06": {"program": "our DFT code", "charge": 3, "energy_eV": 0.83, "by_charge_with_fermi_level_at_valence_band_top_eV": {"+7": -12.86, "+5": -11.59, "+4": -9.75, "+3": -7.31, "+2": -4.4, "0": 5.03}}, "rev-vdW-DF2": {"program": "VASP, shifted towards our DFT code", "charge": 2, "energy_eV": 1.72}, "agreement": {"on_the_sign": "they agree", "spread_eV": 0.89, "spread_as_percent_of_the_mean_size": 68}}, "explaining_quantities": {"about": "These are for the first supercell, and the charges that came out stable, except those whose energy is only an estimate. Each functional relaxes from the last one's structure, and stops once it's predicted to gain under 8 meV more (16 in r²SCAN, after its first step), so distances may be a few hundredths of an Å off its own minimum, or still the last one's. One k-point can split bonds that should be equal, by as much as 6% for a soft centre in a narrow gap, and so a splitting of that size doesn't show a real distortion. A guest's move off its site may be false too. Orbitals are Kohn–Sham ones at the supercell's one k-point, which misses the band edges, and count from that functional's own valence-band top with no correction for the cell's charge, so they aren't transition levels. The nearest atoms needn't all be bonded.", "host_band_edges_on_r²SCAN's_structure_with_the_mean_potentials_aligned": {"r²SCAN": {"valence_band_top_eV": 0.0, "conduction_band_bottom_eV": 4.33}, "HSE06": {"valence_band_top_eV": -0.72, "conduction_band_bottom_eV": 4.71}}, "host_static_permittivity_in_r²SCAN_principal_values": [34.2, 39.5, 39.5], "r²SCAN": {"moments_and_shares": "within VASP's atomic spheres", "by_charge": {"+7": {"nearest_atoms_Å": {"O": [1.8, 1.82, 1.83, 1.88, 1.92, 2.15]}, "largest_move_of_a_host_atom_Å": 3.41, "the_cell's_moment_μB": 1, "moment_on_the_guest_μB": 0.64, "highest_filled_orbital": {"eV": 0.37, "percent_on_the_guest": 43}, "lowest_empty_orbital": {"eV": 0.9, "percent_on_the_guest": 49}}, "+5": {"nearest_atoms_Å": {"O": [1.93, 1.93, 1.93, 1.99, 2.0, 2.01]}, "largest_move_of_a_host_atom_Å": 3.12, "the_cell's_moment_μB": 3, "moment_on_the_guest_μB": 2.08, "highest_filled_orbital": {"eV": 0.17, "percent_on_the_guest": 36}, "lowest_empty_orbital": {"eV": 1.89, "percent_on_the_guest": 70}}, "+4": {"nearest_atoms_Å": {"O": [1.94, 1.98, 2.02, 2.03, 2.06, 2.06]}, "largest_move_of_a_host_atom_Å": 3.1, "the_cell's_moment_μB": 2, "moment_on_the_guest_μB": 1.55, "highest_filled_orbital": {"eV": 1.59, "percent_on_the_guest": 73}, "lowest_empty_orbital": {"eV": 2.37, "percent_on_the_guest": 77}}, "+3": {"nearest_atoms_Å": {"O": [2.03, 2.04, 2.04, 2.07, 2.1, 2.12]}, "largest_move_of_a_host_atom_Å": 3.11, "the_cell's_moment_μB": 1, "moment_on_the_guest_μB": 0.85, "highest_filled_orbital": {"eV": 1.96, "percent_on_the_guest": 78}, "lowest_empty_orbital": {"eV": 2.74, "percent_on_the_guest": 79}}, "+2": {"nearest_atoms_Å": {"O": [2.09, 2.11, 2.11, 2.12, 2.12, 2.13]}, "largest_move_of_a_host_atom_Å": 3.14, "the_cell's_moment_μB": 0, "highest_filled_orbital": {"eV": 2.1, "percent_on_the_guest": 79}, "lowest_empty_orbital": {"eV": 4.24, "percent_on_the_guest": 6}}, "0": {"nearest_atoms_Å": {"O": [2.06, 2.08, 2.13, 2.17, 2.36], "Li": [2.3], "Ta": [2.39]}, "largest_move_of_a_host_atom_Å": 0.7, "the_cell's_moment_μB": 0, "highest_filled_orbital": {"eV": 2.71, "percent_on_the_guest": 56}, "lowest_empty_orbital": {"eV": 4.37, "percent_on_the_guest": 2}}}}, "HSE06": {"moments_and_shares": "Hirshfeld's and Voronoi's, in our DFT code", "by_charge": {"+7": {"nearest_atoms_Å": {"O": [1.75, 1.78, 1.78, 1.81, 1.96]}, "largest_move_of_a_host_atom_Å": 3.42, "the_cell's_moment_μB": 1, "moment_on_the_guest_μB": 0.57, "highest_filled_orbital": {"eV": 0.13, "percent_on_the_guest": 29}, "lowest_empty_orbital": {"eV": 2.05, "percent_on_the_guest": 43}}, "+5": {"nearest_atoms_Å": {"O": [1.92, 1.92, 1.92, 1.98, 1.99, 2.0]}, "largest_move_of_a_host_atom_Å": 3.12, "the_cell's_moment_μB": 3, "moment_on_the_guest_μB": 2.06, "highest_filled_orbital": {"eV": 0.04, "percent_on_the_guest": 21}, "lowest_empty_orbital": {"eV": 3.06, "percent_on_the_guest": 61}}, "+4": {"nearest_atoms_Å": {"O": [1.93, 1.96, 2.0, 2.02, 2.03, 2.06]}, "largest_move_of_a_host_atom_Å": 3.1, "the_cell's_moment_μB": 2, "moment_on_the_guest_μB": 1.51, "highest_filled_orbital": {"eV": 1.24, "percent_on_the_guest": 59}, "lowest_empty_orbital": {"eV": 3.68, "percent_on_the_guest": 65}}, "+3": {"nearest_atoms_Å": {"O": [2.01, 2.02, 2.04, 2.07, 2.07, 2.12]}, "largest_move_of_a_host_atom_Å": 3.11, "the_cell's_moment_μB": 1, "moment_on_the_guest_μB": 0.82, "highest_filled_orbital": {"eV": 1.75, "percent_on_the_guest": 66}, "lowest_empty_orbital": {"eV": 4.22, "percent_on_the_guest": 67}}, "+2": {"nearest_atoms_Å": {"O": [2.07, 2.09, 2.09, 2.13, 2.13, 2.14]}, "largest_move_of_a_host_atom_Å": 3.13, "the_cell's_moment_μB": 0, "highest_filled_orbital": {"eV": 2.05, "percent_on_the_guest": 69}, "lowest_empty_orbital": {"eV": 5.4, "percent_on_the_guest": 3}}, "0": {"nearest_atoms_Å": {"O": [2.06, 2.07, 2.1, 2.16, 2.37], "Li": [2.28], "Ta": [2.4]}, "largest_move_of_a_host_atom_Å": 0.71, "the_cell's_moment_μB": 0, "highest_filled_orbital": {"eV": 3.03, "percent_on_the_guest": 48}, "lowest_empty_orbital": {"eV": 5.52, "percent_on_the_guest": 1}}}}, "DD-RSH-CAM": {"moments_and_shares": "Hirshfeld's and Voronoi's, in our DFT code", "by_charge": {"+7": {"nearest_atoms_Å": {"O": [1.81, 1.81, 1.87, 1.97, 2.04, 2.09]}, "largest_move_of_a_host_atom_Å": 3.38, "the_cell's_moment_μB": 3, "moment_on_the_guest_μB": 1.95, "highest_filled_orbital": {"eV": 0.01, "percent_on_the_guest": 17}, "lowest_empty_orbital": {"eV": 3.88, "percent_on_the_guest": 15}}, "+5": {"nearest_atoms_Å": {"O": [1.91, 1.91, 1.91, 1.95, 1.97, 1.97]}, "largest_move_of_a_host_atom_Å": 3.13, "the_cell's_moment_μB": 3, "moment_on_the_guest_μB": 2.19, "highest_filled_orbital": {"eV": -0.06, "percent_on_the_guest": 0}, "lowest_empty_orbital": {"eV": 4.47, "percent_on_the_guest": 62}}, "+4": {"nearest_atoms_Å": {"O": [1.93, 1.95, 1.99, 2.02, 2.02, 2.06]}, "largest_move_of_a_host_atom_Å": 3.1, "the_cell's_moment_μB": 2, "moment_on_the_guest_μB": 1.6, "highest_filled_orbital": {"eV": 1.11, "percent_on_the_guest": 56}, "lowest_empty_orbital": {"eV": 5.16, "percent_on_the_guest": 64}}, "+3": {"nearest_atoms_Å": {"O": [2.01, 2.02, 2.05, 2.07, 2.07, 2.14]}, "largest_move_of_a_host_atom_Å": 3.11, "the_cell's_moment_μB": 1, "moment_on_the_guest_μB": 0.85, "highest_filled_orbital": {"eV": 1.67, "percent_on_the_guest": 64}, "lowest_empty_orbital": {"eV": 5.73, "percent_on_the_guest": 63}}, "+2": {"nearest_atoms_Å": {"O": [2.07, 2.09, 2.09, 2.15, 2.15, 2.15]}, "largest_move_of_a_host_atom_Å": 3.13, "the_cell's_moment_μB": 0, "highest_filled_orbital": {"eV": 2.05, "percent_on_the_guest": 69}, "lowest_empty_orbital": {"eV": 6.55, "percent_on_the_guest": 2}}, "0": {"nearest_atoms_Å": {"O": [2.05, 2.08, 2.1, 2.17, 2.4], "Li": [2.27], "Ta": [2.38]}, "largest_move_of_a_host_atom_Å": 0.72, "the_cell's_moment_μB": 0, "highest_filled_orbital": {"eV": 3.28, "percent_on_the_guest": 50}, "lowest_empty_orbital": {"eV": 6.65, "percent_on_the_guest": 1}}}}}, "structure": {"host": {"relaxed_in": "r²SCAN", "relaxed_by": "our DFT code", "cell": {"a": 5.137, "c": 13.801}, "sites": [["Li", "6a", 0, 0, 0], ["Ta", "6a", 0, 0, 0.2171], ["O", "18b", 0.0471, 0.3436, 0.286]], "starting_structure": "a measured one from the Crystallography Open Database"}, "defect_in_r²SCAN": {"supercell_vectors_Å": [[5.137, -8.898, 0.0], [-5.137, -8.898, 0.0], [-5.137, -2.966, -9.201]], "the_16_nearest_atoms_from_the_guest_by_charge_Å": {"+7": [["O", 0.72, -1.21, 1.13], ["O", 1.46, 0.11, -1.08], ["O", -1.02, 1.14, -1.01], ["O", 0.51, 1.4, 1.14], ["O", -0.71, -1.43, -1.07], ["O", -1.75, -0.12, 1.24], ["Li", -0.11, -0.02, 2.55], ["Li", 2.46, -1.54, -0.44], ["Li", -0.1, 2.94, -0.47], ["Li", -0.14, -0.04, -3.0], ["Li", -2.66, -1.49, -0.48], ["Li", 2.48, 1.39, 1.81], ["O", 3.34, -0.28, 1.23], ["Li", -0.07, -3.04, 1.87], ["Ta", -2.7, 1.42, 1.94], ["O", 1.82, 2.96, -1.05]], "+5": [["O", -1.73, 0.03, -0.85], ["O", 0.89, -1.49, -0.85], ["O", 0.86, 1.51, -0.85], ["O", -0.61, -1.35, 1.32], ["O", -0.87, 1.22, 1.33], ["O", 1.52, 0.11, 1.31], ["Ta", 0.01, 0.01, 2.93], ["Li", 2.64, -1.47, 0.46], ["Ta", 0.02, -3.11, 0.41], ["Ta", 2.68, 1.6, 0.4], ["Ta", -2.71, 1.55, 0.44], ["O", 3.14, 0.04, -0.89], ["O", -1.52, -2.77, -0.88], ["O", -1.68, 2.74, -0.88], ["Ta", -2.6, -1.54, -1.91], ["Li", -2.6, -1.47, 1.99]], "+4": [["O", 0.87, 1.51, -0.86], ["O", -0.61, -1.38, 1.28], ["O", -1.81, 0.0, -0.9], ["O", -0.9, 1.23, 1.34], ["O", 1.58, 0.05, 1.32], ["O", 0.93, -1.61, -0.9], ["Ta", 0.02, -0.02, 2.87], ["Li", 2.62, -1.51, 0.44], ["Ta", -2.69, 1.5, 0.41], ["Ta", 2.68, 1.54, 0.38], ["Ta", 0.03, -3.13, 0.35], ["O", 3.15, 0.01, -0.92], ["O", -1.68, 2.71, -0.92], ["O", -1.53, -2.82, -0.92], ["Ta", -2.59, -1.55, -1.91], ["Ta", -0.1, 3.01, -1.94]], "+3": [["O", -0.94, 1.25, 1.3], ["O", 0.88, 1.56, -0.97], ["O", -0.7, -1.43, 1.27], ["O", 0.91, -1.61, -0.93], ["O", 1.62, 0.01, 1.33], ["O", -1.89, 0.02, -0.96], ["Ta", -0.02, -0.04, 2.78], ["Ta", 2.58, 1.5, 0.33], ["Li", 2.58, -1.53, 0.39], ["Ta", -2.71, 1.48, 0.34], ["Ta", -0.04, -3.1, 0.32], ["O", 3.11, -0.01, -0.98], ["O", -1.72, 2.73, -0.98], ["O", -1.57, -2.82, -0.98], ["Li", -0.06, 2.98, 1.95], ["Ta", -0.12, 2.97, -1.97]], "+2": [["O", -0.78, -1.43, 1.32], ["O", 1.65, -0.01, 1.31], ["O", -0.93, 1.37, 1.3], ["O", -1.87, 0.05, -1.0], ["O", 0.89, 1.62, -1.04], ["O", 0.95, -1.61, -1.02], ["Ta", -0.04, 0.02, 2.7], ["Ta", 2.51, 1.49, 0.25], ["Ta", -0.04, -2.94, 0.25], ["Li", 2.61, -1.5, 0.31], ["Ta", -2.63, 1.51, 0.29], ["O", 3.12, 0.02, -1.05], ["O", -1.57, -2.76, -1.06], ["O", -1.71, 2.77, -1.06], ["Li", -0.04, 3.05, 1.9], ["Li", -2.68, -1.47, 1.9]], "0": [["O", 0.87, -1.34, -1.29], ["O", -0.92, -1.53, 1.07], ["O", 0.66, 1.6, -1.24], ["O", -0.95, 1.61, 1.09], ["Li", -0.04, 0.16, 2.29], ["O", 2.0, 0.15, 1.25], ["Ta", -0.29, 0.1, -2.37], ["Ta", 2.41, -1.37, 0.08], ["O", -2.19, -0.07, -1.74], ["Ta", -2.53, -1.22, -0.1], ["Li", -0.07, -2.96, -0.57], ["Ta", -0.01, 3.06, 0.08], ["Li", 2.55, 1.64, -0.68], ["Li", -2.73, 1.61, -0.71], ["O", 1.49, -2.7, 1.09], ["O", -3.22, 0.22, 0.98]]}}}, "notes": {"on all the methods": ["Charges from +7 to 0 were calculated, in a supercell of 80 atoms whose images lie 10.3 Å apart. There, at one mean-value k-point, away from Γ, VASP relaxed 125 defect structures with PBEsol, and then, with r²SCAN, the best at each charge that the defect held. A relaxation stops, often at its first step in the second functional, once it is predicted to gain under 4 meV more in the first or 8 meV in the second (16 after its first step), and that gain is counted. One that runs out of steps may have up to 50 meV left. The size correction (after Kumagai and Oba) uses a static permittivity of 34 to 39 by axis. Of the structures in PBEsol, 84 began from random places, at charges of +6, +5, +4, +3, +2, +1 and 0. Where PBEsol left other forms near the best there, the lowest few were relaxed in r²SCAN too. Last, three in PBEsol began from the best structure of a nearby charge. That stage, with its finds carried to nearby charges, lowered the first supercell's own state by 0.15 eV at +1 and 0.19 eV at 0. Since the first supercell's size can decide between close structures, one more of them, at a charge of +6, was relaxed in r²SCAN in a larger one too. No clearly lower state came of that. After all that, seven more structures were supplied, since other runs of ours suggested a lower state or a further stable charge. At +7, +6, +5, +4, +3, +2 and +1 there were seven that we had reached by relaxations, at this charge or others, from a structure that our searches by DFT had found for another guest in this crystal. Each was relaxed in r²SCAN in the first supercell and, if it was sound there, in the larger one, which decides. That lowered r²SCAN's own state by 1.16 eV at +6, 0.76 eV at +5, 0.40 eV at +4, 0.26 eV at +3 and 0.13 eV at +2. At +7 it gave the only state that the defect holds by itself in r²SCAN. At +1 it gave no clearly lower state that is counted in r²SCAN. This study's search in PBEsol hadn't reached +7. Each form that we had reached so was also tried in PBEsol at any nearby charge where it seemed promising, and only the best were supplied.", "But for what was supplied, only its likeliest places and some random ones were calculated, so a lower one may have been missed.", "A guest that takes a host atom's site, and leaves that atom between the others, can count as this defect too, but the search often misses such forms. The values aren't compared with those of the two as separate defects, which may cost less.", "At a charge of +7 it has in effect taken one Ta's site in the first supercell, so the atom without a site is the host's.", "At a charge of +5, +4, +3 and +2 it has in effect taken one Li's site in the first supercell, so the atom without a site is the host's.", "Only the nearest neighbours are listed, so longer bonds may be left out.", "Every value leaves out spin–orbit coupling, which in r²SCAN narrows the host's gap by 0.12 eV (3%).", "The host was relaxed with its symmetry kept. On a coarser k-mesh that both codes took, VASP's gap with the supercell's PAW files differs from our DFT code's in HSE06 by −0.098 eV (−1.8%), and in DD-RSH-CAM by −0.198 eV (−3.0%). The conduction-band bottom is set by our DFT code's gap, so depths below it from VASP's cells would change by as much against VASP's own.", "DD-RSH-CAM's share of exact exchange comes from the electronic permittivity in r²SCAN, and wasn't made self-consistent. Fitted to the screening in the random-phase approximation on r²SCAN's bands, its inverse range is 1.42 Å⁻¹.", "The search can still miss a lower structure. In 91 settled defects of a random sample, twelve further random starting structures at each charge that they held lowered the least energy at some Fermi level by over 0.1 eV in 11, in r²SCAN's first supercell. The median of those falls was 0.4 eV (17% of the gap), and the largest 1.9 eV. Counting unstable charges too, 27 of 424 states fell by over 0.1 eV. This record's values include no such further random structures.", "At a charge of +1 and 0, the stage with random starts replaced the search's earlier state, for a gain of under 0.5 eV. That earlier state didn't go on to any larger supercell or hybrid, where it could be the lower. ", "To scale any error here, 0.1 eV is 1.8% of this crystal's gap in HSE06. The tests and other runs of ours that the methods' notes cite mostly used earlier builds of the programs."], "on r²SCAN": ["Aligned by the mean electrostatic potential, HSE06's valence-band top lies 0.72 eV below r²SCAN's, and its conduction-band bottom 0.38 eV above r²SCAN's, whose gap is 4.33 eV with the supercell's settings. Unless it is said below, a deep level stays put while those edges move, so its depth changes by that edge's shift.", "With r²SCAN, VASP also relaxed the states that are stable or nearly so in a larger supercell, of 190 atoms whose images lie 13.7 Å apart, and corrected them likewise. That changed their energies by +0.06 eV at +7, +0.03 eV at +6, −0.04 eV at +5, +0.07 eV at +4, +0.02 eV at +3, +0.03 eV at +2, +0.04 eV at +1 and −0.08 eV at 0. The results include those changes, while the structures and the relaxation that follows a capture are the first cell's. Any other charge takes the change of the nearest one that was repeated. Counting from the valence-band top, the first cell alone gave (+7/+5) at 0.96 eV; (+5/+4) at 1.93 eV; (+4/+3) at 2.60 eV; (+3/+2) at 2.86 eV; (+2/0) at 4.64 eV. A still larger cell might move (+5/+4) by up to as much again, either way.", "The level (+7/+5) takes more than one electron at once, but there the charge +6 lies 0.04 eV higher, so near that a negative U isn't shown. The level (+2/0) takes more than one electron at once (negative U), and there the charge +1 lies 0.29 eV higher.", "At a charge of +2, it has 6 O at 2.09 to 2.13 Å, and one Li atom has moved 3.1 Å away from it. At a charge of +3, with one unpaired electron and 84% of the atoms' spin on one Ru, it has 6 O at 2.03 to 2.12 Å, and one Li atom has moved 3.1 Å away from it. At a charge of +4, with two unpaired electrons and 81% of the atoms' spin on one Ru, it has 6 O at 1.94 to 2.06 Å, and one Li atom has moved 3.1 Å away from it. At a charge of 0, it has 5 O at 2.06 to 2.36 Å, 1 Li at 2.30 Å and 1 Ta at 2.39 Å, and one O atom has moved 0.7 Å away from it. At a charge of +5, with three unpaired electrons and 73% of the atoms' spin on one Ru, it has 6 O at 1.93 to 2.01 Å, and one Li atom has moved 3.1 Å away from it.", "At a charge of +2 the defect can capture a hole from the valence-band top, which frees 2.87 eV. The atoms then move, by 3.0 amu^½ Å in mass-weighted distance, and give 0.91 eV to phonons, so the emission peaks at 1.96 eV. Of that relaxation, 0.35 eV is the correction for the cell's size, mostly for the ions' polarisation beyond it. The motion and its forces are only those within the cell. By the forces that set off that motion, the phonons' mean energy is 60 meV, and so the Huang–Rhys factor is 15. That makes the band 0.55 eV wide at half its height in the cold, and 0.61 eV at 300 K. The two states' parabolas cross 1.1 eV up, which is the classical barrier to capture without light. Any error in HSE06's gap passes into these energies. Stiff modes rule the phonons' mean energy, so the Huang–Rhys factor is a lower bound. This isn't the light of a transition within Ru's own d or f shells, which wasn't calculated. The hole is taken from its band's edge, though by this method it first traps itself in this crystal, by 0.79 eV, which would lower the zero-phonon line by as much. In our tests of an earlier version of this method in GaN, emission peaks were 0.15 to 0.9 eV too low, or 4 to 26% of its gap.", "Where Ru has a partly filled d or f shell, its levels are less sure, since r²SCAN misplaces such a shell. No run was made at a negative charge, since the search stops where PBEsol shows no level of the defect's own for more electrons, so such a state isn't ruled out. At a charge of +7 the correction for the cell's size is 4.0 eV. It takes the charge as a point, and hasn't been tested here at so high a charge, so what rests on that state is less sure than usual. The study stops at a charge of +7, though the defect may have more electrons to lose. So a level may be missing, and the formation energy too high where the Fermi level is low.", "With the Fermi level less than 2.33 eV above the valence-band top its energy is below zero, so it would form until it had pushed the Fermi level back.", "The size correction reaches 4.0 eV in the first supercell, so the energy at a charge of +7, +6, +5 and +4 is less sure. By this method, the last hole at a charge of +7 is bound hardly more deeply, if at all, than one that traps itself in the perfect crystal, which gains 0.79 eV with its self-interaction avoided. So it may belong or pass to the host, and that charge may not be stable. Its structure at a charge of +7 isn't described here, and may differ by bonds that are broken or made. In such a compound of Ta, HSE06's gap may be too wide as well as too narrow, and the levels' depths err with it. The edges' error also passes into the formation energies of charged states, and of those with a shallow or localised carrier.", "The chemical potentials rest on energies at 0 K in r²SCAN, by our DFT code, of the elements, the host and any competing phases, each relaxed within its symmetry and searched for lower magnetic states in small cells. Those phases were picked from lists of known and predicted crystals by earlier calculations and learned potentials' estimates, so one may have been missed. Unmeasured cells that seem to be only the host with a little of the guest weren't counted."], "on HSE06": ["Our DFT code then relaxed the perfect cell and 15 of the defect's structures in HSE06, on the same lattice. The perfect cell's atoms moved by up to 0.02 Å, which gained 0.08 eV, and the defect's structures were given the same moves beforehand. The valence-band top and the gap of 5.43 eV are HSE06's by our DFT code for the crystal's own cell, whose atoms were relaxed likewise, but on a k-mesh and with its symmetry kept. That narrowed the gap by 0.01 eV.", "At each structure's end our DFT code searched for a lower electronic state, with the net spin free. The atoms were held in that search, so it can miss a state that is lower only once they have moved. For the states that count it found none more than 0.03 eV lower.", "Last, this hybrid relaxed the defect straight from each supplied structure. At +7, +6, +5, +4, +3 and +2 that gave the state that counts, whose gain on relaxing is from there. At +1 that came to no usable end.", "With r²SCAN, VASP also relaxed the states that are stable or nearly so in a larger supercell, of 190 atoms whose images lie 13.7 Å apart, and corrected them likewise. That changed their energies by +0.06 eV at +7, +0.03 eV at +6, −0.04 eV at +5, +0.07 eV at +4, +0.02 eV at +3, +0.03 eV at +2, +0.04 eV at +1 and −0.08 eV at 0. HSE06 wasn't run in that cell, and its energies at those charges are given the same changes. A still larger cell might move a level by up to as much again, either way. Any other charge takes the change of the nearest one that was repeated. But the hybrid's state takes +0.01 eV at +1 instead, which is r²SCAN's change for another of its structures or spins.", "As the Fermi level rises through the gap, the defect's charge goes from +7 to +5, then +4, then +3, then +2, then 0. (+7/+5) lies 0.63 eV above the valence-band top and 4.79 eV below the conduction-band bottom. It takes more than one electron at once, but there the charge +6 lies 0.06 eV higher, so near that a negative U isn't shown. (+5/+4) lies 1.84 eV above the valence-band top and 3.59 eV below the conduction-band bottom. (+4/+3) lies 2.44 eV above the valence-band top and 2.99 eV below the conduction-band bottom. (+3/+2) lies 2.91 eV above the valence-band top and 2.51 eV below the conduction-band bottom. (+2/0) lies 4.72 eV above the valence-band top and 0.71 eV below the conduction-band bottom. It takes more than one electron at once (negative U), and there the charge +1 lies 0.20 eV higher. No negative state was found to be stable in the gap.", "Counting from the valence-band top, the study from r²SCAN's energies, in HSE06's gap of 5.44 eV on r²SCAN's structure, has (+7/+5) at 0.91 eV; (+5/+4) at 2.05 eV; (+4/+3) at 2.55 eV; (+3/+2) at 2.87 eV; (+2/0) at 4.59 eV.", "At a charge of +2, it has 6 O at 2.07 to 2.14 Å, and one Li atom has moved 3.1 Å away from it. At a charge of +3, with one unpaired electron and 81% of the atoms' spin on one Ru, it has 6 O at 2.01 to 2.12 Å, and one Li atom has moved 3.1 Å away from it. At a charge of +4, with two unpaired electrons and 76% of the atoms' spin on one Ru, it has 6 O at 1.93 to 2.06 Å, and one Li atom has moved 3.1 Å away from it. At a charge of 0, it has 5 O at 2.06 to 2.37 Å, 1 Li at 2.28 Å and 1 Ta at 2.40 Å, and one O atom has moved 0.7 Å away from it. At a charge of +5, with three unpaired electrons and 69% of the atoms' spin on one Ru, it has 6 O at 1.92 to 2.00 Å, and one Li atom has moved 3.1 Å away from it.", "The defect's own relaxation in HSE06 gained 0.17 eV at +7, 0.08 eV at +6, 0.07 eV at +5, 0.05 eV at +4, 0.04 eV at +3, 0.02 eV at +2, 0.04 eV at +1 and 0.03 eV at 0.", "At a charge of +2 the defect can capture a hole from the valence-band top, which frees 2.91 eV. The atoms then move, by 2.8 amu^½ Å in mass-weighted distance, and give 1.02 eV to phonons, so the emission peaks at 1.89 eV. Of that relaxation, 0.34 eV is the correction for the cell's size, mostly for the ions' polarisation beyond it. The motion and its forces are only those within the cell. By the forces that set off that motion, the phonons' mean energy is 63 meV, and so the Huang–Rhys factor is 16. That makes the band 0.60 eV wide at half its height in the cold, and 0.65 eV at 300 K. The two states' parabolas cross 0.88 eV up, which is the classical barrier to capture without light. Any error in HSE06's gap passes into these energies. Stiff modes rule the phonons' mean energy, so the Huang–Rhys factor is a lower bound. This isn't the light of a transition within Ru's own d or f shells, which wasn't calculated. This hybrid's light, as it's calculated here, wasn't checked against measurement.", "Where Ru has a partly filled d or f shell, its levels are less sure, since its starting structures and spins come mostly from semilocal functionals, and a hybrid too can misplace such a shell. No run was made at a negative charge, since the search stops where PBEsol shows no level of the defect's own for more electrons, so such a state isn't ruled out. At a charge of +7 the correction for the cell's size is 1.9 eV. It takes the charge as a point, and hasn't been tested here at so high a charge, so what rests on that state is less sure than usual. The study stops at a charge of +7, though the defect may have more electrons to lose. So a level may be missing where the Fermi level is low.", "In the study in r²SCAN, the last hole at a charge of +7 is bound hardly more deeply, if at all, than one that traps itself in the perfect crystal, which gains 0.79 eV with its self-interaction avoided. So it may belong or pass to the host, and that charge may not be stable. In such a compound of Ta, HSE06's gap may be too wide as well as too narrow, and the levels' depths err with it."], "on DD-RSH-CAM": ["Our DFT code then relaxed the perfect cell and 15 of the defect's structures in DD-RSH-CAM, on the same lattice. The perfect cell's atoms moved by up to 0.04 Å, which gained 0.30 eV, and the defect's structures were given the same moves beforehand. The valence-band top and the gap of 6.54 eV are DD-RSH-CAM's by our DFT code for the crystal's own cell, whose atoms were relaxed likewise, but on a k-mesh and with its symmetry kept. That narrowed the gap by 0.01 eV. DD-RSH-CAM's share of exact exchange falls from 100% at short range to 22% at long range, which is the inverse of the crystal's electronic permittivity, and is half way between at 0.3 Å. Where a band edge is made of d levels whose shell isn't full, DD-RSH-CAM's gap can be far too wide: by 1 to 3 eV in the monoxides from MnO to NiO (Liu et al., 2020, J. Phys.: Condens. Matter 32, 015502). In our tests it is 0.7 eV too wide in TiO₂, whose shell is empty, and in LiCoO₂, whose cobalt has no moment, it is 6.5 eV where HSE06 gives 4.2.", "At each structure's end our DFT code searched for a lower electronic state, with the net spin free. The atoms were held in that search, so it can miss a state that is lower only once they have moved. At a charge of +7 the state that counts is that search's, with three unpaired electrons, and lies 0.31 eV below the state with one unpaired electron from which the search began, which is part of its gain on relaxing.", "Last, this hybrid relaxed the defect straight from each supplied structure. At +7, +6, +5, +4, +3 and +2 that gave the state that counts, whose gain on relaxing is from there. At +1 that came to no usable end.", "With r²SCAN, VASP also relaxed the states that are stable or nearly so in a larger supercell, of 190 atoms whose images lie 13.7 Å apart, and corrected them likewise. That changed their energies by +0.06 eV at +7, +0.03 eV at +6, −0.04 eV at +5, +0.07 eV at +4, +0.02 eV at +3, +0.03 eV at +2, +0.04 eV at +1 and −0.08 eV at 0. DD-RSH-CAM wasn't run in that cell, and its energies at those charges are given the same changes. A still larger cell might move a level by up to as much again, either way. Any other charge takes the change of the nearest one that was repeated. But the hybrid's state takes +0.01 eV at +1 instead, which is r²SCAN's change for another of its structures or spins.", "As the Fermi level rises through the gap, the defect's charge goes from +7 to +5, then +4, then +3, then +2, then 0. (+7/+5) lies 1.23 eV above the valence-band top and 5.31 eV below the conduction-band bottom. It takes more than one electron at once (negative U), and there the charge +6 lies 0.13 eV higher. (+5/+4) lies 2.42 eV above the valence-band top and 4.12 eV below the conduction-band bottom. (+4/+3) lies 3.15 eV above the valence-band top and 3.39 eV below the conduction-band bottom. (+3/+2) lies 3.73 eV above the valence-band top and 2.82 eV below the conduction-band bottom. (+2/0) lies 5.65 eV above the valence-band top and 0.89 eV below the conduction-band bottom. It takes more than one electron at once (negative U), and there the charge +1 lies 0.11 eV higher. No negative state was found to be stable in the gap.", "Counting from the valence-band top, the study from r²SCAN's energies, in HSE06's gap of 5.4 eV, has (+7/+5) at 0.91 eV; (+5/+4) at 2.05 eV; (+4/+3) at 2.55 eV; (+3/+2) at 2.87 eV; (+2/0) at 4.59 eV. That puts (+7/+5) 4.53 eV, (+5/+4) 3.39 eV, (+4/+3) 2.89 eV, (+3/+2) 2.57 eV and (+2/0) 0.85 eV below HSE06's conduction-band bottom.", "At a charge of +2, it has 6 O at 2.07 to 2.15 Å, and one Li atom has moved 3.1 Å away from it. At a charge of +3, with one unpaired electron and 82% of the atoms' spin on one Ru, it has 6 O at 2.01 to 2.14 Å, and one Li atom has moved 3.1 Å away from it. At a charge of +4, with two unpaired electrons and 80% of the atoms' spin on one Ru, it has 6 O at 1.93 to 2.06 Å, and one Li atom has moved 3.1 Å away from it. At a charge of 0, it has 5 O at 2.05 to 2.40 Å, 1 Li at 2.27 Å and 1 Ta at 2.38 Å, and one O atom has moved 0.7 Å away from it. At a charge of +5, with three unpaired electrons and 73% of the atoms' spin on one Ru, it has 6 O at 1.91 to 1.97 Å, and one Li atom has moved 3.1 Å away from it.", "The defect's own relaxation in DD-RSH-CAM gained 0.90 eV at +7, 0.61 eV at +6, 0.21 eV at +5, 0.14 eV at +4, 0.09 eV at +3, 0.07 eV at +2, 0.05 eV at +1 and 0.07 eV at 0.", "At a charge of +4 the defect can capture an electron from the conduction-band bottom, which frees 3.39 eV. The atoms then move, by 1.8 amu^½ Å in mass-weighted distance, and give 0.97 eV to phonons, so the emission peaks at 2.43 eV. Of that relaxation, 0.34 eV is the correction for the cell's size, mostly for the ions' polarisation beyond it. The motion and its forces are only those within the cell. By the forces that set off that motion, the phonons' mean energy is 79 meV, and so the Huang–Rhys factor is 12. That makes the band 0.65 eV wide at half its height in the cold, and 0.68 eV at 300 K. The two states' parabolas cross 1.5 eV up, which is the classical barrier to capture without light. Any error in DD-RSH-CAM's gap passes into these energies. Stiff modes rule the phonons' mean energy, so the Huang–Rhys factor is a lower bound. This isn't the light of a transition within Ru's own d or f shells, which wasn't calculated. This hybrid's light, as it's calculated here, wasn't checked against measurement.", "Where Ru has a partly filled d or f shell, its levels are less sure, since its starting structures and spins come mostly from semilocal functionals, and a hybrid too can misplace such a shell. No run was made at a negative charge, since the search stops where PBEsol shows no level of the defect's own for more electrons, so such a state isn't ruled out. At a charge of +7 the correction for the cell's size is 1.9 eV. It takes the charge as a point, and hasn't been tested here at so high a charge, so what rests on that state is less sure than usual. The study stops at a charge of +7, though the defect may have more electrons to lose. So a level may be missing where the Fermi level is low.", "In the study in r²SCAN, the last hole at a charge of +7 is bound hardly more deeply, if at all, than one that traps itself in the perfect crystal, which gains 0.79 eV with its self-interaction avoided. So it may belong or pass to the host, and that charge may not be stable.", "The search can miss holes that are trapped on separate anions, and the hybrid was given a further start for them only where its notes say so, on one choice of atoms. So a state with several holes may lie lower than any here, by some tenths of an eV or more, which would move or add levels on the valence band's side."]}, "run_times": ["HSE06 single point, with a search for lower states, in our DFT code (80 atoms): 482 s on 8 vCPUs (AMD EPYC).", "HSE06 relaxation, with a search for lower states, in our DFT code, 9 runs (80 to 81 atoms): 239 to 4,273 s each on 8 vCPUs (AMD EPYC, Intel Xeon).", "HSE06 band edges of the host in our DFT code (10 atoms): 16 s on 16 vCPUs (AMD EPYC).", "HSE06 relaxation of the host's own cell in our DFT code (10 atoms): 72 s on 8 vCPUs (Intel Xeon).", "HSE06 band edges of the host in our DFT code (10 atoms): 183 s on 8 vCPUs (Intel Xeon).", "DD-RSH-CAM single point, with a search for lower states, in our DFT code (80 atoms): 613 s on 8 vCPUs (AMD EPYC).", "DD-RSH-CAM relaxation, with a search for lower states, in our DFT code, 9 runs (80 to 81 atoms): 610 to 6,382 s each on 8 vCPUs (AMD EPYC, Intel Xeon).", "DD-RSH-CAM band edges of the host in our DFT code (10 atoms): 32 s on 16 vCPUs (AMD EPYC).", "DD-RSH-CAM relaxation of the host's own cell in our DFT code (10 atoms): 115 s on 8 vCPUs (AMD EPYC).", "DD-RSH-CAM band edges of the host in our DFT code (10 atoms): 120 s on 8 vCPUs (AMD EPYC).", "HSE06 relaxation, with a search for lower states, in our DFT code, 7 runs (81 atoms): 23 to 46 s each on one H100.", "HSE06 single point, with a search for lower states, in our DFT code (81 atoms): 34 s on one H100.", "DD-RSH-CAM relaxation, with a search for lower states, in our DFT code, 7 runs (81 atoms): 42 to 210 s each on one H100.", "DD-RSH-CAM single point, with a search for lower states, in our DFT code (81 atoms): 51 s on one H100.", "HSE06 single point of a reference in our DFT code (2 atoms): 45 s on 8 vCPUs (AMD EPYC).", "r²SCAN single point, with a search for lower states, in our DFT code, 7 runs (80 to 81 atoms): 76 to 251 s each on 8 vCPUs (AMD EPYC, Intel Xeon).", "r²SCAN single point of a reference in our DFT code (2 atoms): 10 s on 8 vCPUs (AMD EPYC).", "G₀W₀ of the host in our DFT code (10 atoms): 7 s on 16 vCPUs (AMD EPYC).", "G₀W₀ of a doped supercell in our DFT code (81 atoms): 151 s on 16 vCPUs (AMD EPYC 9755)."]}